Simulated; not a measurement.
{"formula": "MgGaAlS4", "space_group": "I-4", "property": "relaxed structure and formation energy", "method": {"name": "r²SCAN", "program": "dft", "known_error": "On compounds other than oxides and halides in our tests, it missed measured formation enthalpies by 0.06 eV per atom and volumes by 1.6% on average. Its competing phases and elements may have used any of our builds. Put on one zero, their energies agreed within 0.13 meV per atom in nine of ten, but about one magnetic run in fifty ended in another state."}, "notes": ["A learned potential took the relaxation's first steps, and DFT finished it. No distortion of lower symmetry was looked for, except any that an order of spins or orbitals brings, so the crystal may be unstable against one.", "The hull is built from a list of measured and predicted phases of these elements, in the same method. Most of those were relaxed by a learned potential and then loosely by DFT, which in a few left the potential's cell as it was.", "Our list of phases has no other structure of this formula, so none was compared.", "The gap in r²SCAN is typically 20 to 30% too narrow, by our tests."], "structure": {"cell": {"a": 5.52, "c": 10.179}, "sites": [["Mg", "2a", 0, 0, 0], ["Ga", "2b", 0, 0, 0.5], ["Al", "2c", 0, 0.5, 0.25], ["S", "8g", 0.2314, 0.242, 0.3676]], "relaxed_in": "r²SCAN", "before_relaxation": {"source": "a calculated one, made by putting other elements into a structure from the Materials Project or the Crystallography Open Database and relaxing it with the learned potential PET-OMat", "space_group": "I-4", "cell": {"a": 5.554, "c": 10.309}, "sites": [["Mg", "2a", 0, 0, 0], ["Ga", "2b", 0, 0, 0.5], ["Al", "2c", 0, 0.5, 0.25], ["S", "8g", 0.2317, 0.2426, 0.3671]]}}, "values": {"formation_energy_eV_per_atom": -1.234, "energy_above_hull_meV_per_atom": 8, "cohesive_energy_eV_per_atom": 4.09, "band_gap_eV": 3.65, "gap_is_direct": false, "least_direct_gap_eV": 3.72, "density_g_per_cm3": 2.67, "volume_Å3_per_atom": 22.15, "magnetic_order": "none", "dimensions_of_bonding": 3, "is_polar": false, "nearest_neighbours_Å": {"Al–S": 2.26, "Ga–S": 2.29, "Mg–S": 2.46}, "neighbours": {"Mg": "4 S at 2.46 Å [MgS₄ tetrahedron, angles 107 to 114°]", "Ga": "4 S at 2.29 Å [GaS₄ tetrahedron]", "Al": "4 S at 2.26 Å [AlS₄ tetrahedron, angles 106 to 116°]", "S": "1 Al at 2.26 Å, 1 Ga at 2.29 Å and 1 Mg at 2.46 Å"}, "shortest_distances_of_other_pairs_Å": {"Mg–Al": 3.75, "Ga–Al": 3.75, "Mg–Ga": 3.9}, "lowest_mixture_of_other_formulas": [{"formula": "MgAl2S4", "space_group": "Pnma", "share_of_atoms": 0.5, "formation_energy_eV_per_atom": -1.401, "structure_is_from": "the Materials Project"}, {"formula": "MgGa2S4", "space_group": "C2/c", "share_of_atoms": 0.5, "formation_energy_eV_per_atom": -1.083, "structure_is_from": "the Materials Project"}], "energy_above_that_mixture_meV_per_atom": 8}, "notes_on_the_results": {"notes": ["Through its 4 S, Mg shares corners with 4 Ga and 4 Al. Through its 4 S, Ga shares corners with 4 Mg and 4 Al. Through its 4 S, Al shares corners with 4 Mg and 4 Ga.", "The formation energy is relative to hcp Mg, α-Ga, fcc Al and orthorhombic S₈.", "No moments survive from a start with parallel spins.", "The band gap is indirect, from the zone-boundary point k = (0.5, 0.5, 0) to Γ. The least direct gap lies at Γ. Here k is in the reciprocal axes of the conventional cell."]}, "run_times": {"relaxation_and_ground_state": ["The learned potential PET-MAD, first guess at the structure, which DFT may not use (7 atoms): 11 s on 4 vCPUs (AMD EPYC).", "r²SCAN single point, 2 runs (7 atoms): 9 s (4×4×4 k-mesh, spin-polarised) and 12 s (245 k-points) on 4 vCPUs (Intel Xeon).", "r²SCAN relaxation (7 atoms, 4×4×4 k-mesh, 4 steps): 5 s on 4 vCPUs (Intel Xeon 6975P-C).", "r²SCAN single point with band energies, 3 runs (7 atoms, 4×4×4 k-mesh): from 4 s (bands at 15 k-points) to 10 s (bands at 18 k-points) on 4 vCPUs (Intel Xeon), summing to 22 s.", "Together these used 3.9 vCPU-minutes."]}}